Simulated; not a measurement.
{"formula": "NaMnPdO4", "space_group": "Imma", "property": "orbital make-up of the electronic states", "method": {"name": "r²SCAN+U (U = 1.7 eV on Mn), with Löwdin's projections of the states", "program": "our DFT code", "known_error": "In our tests on eleven compounds of Cr to Ni, VASP's U, which acts on other orbitals than our DFT code's, gave the d states 1 to 9 points more of the valence edge, in one made the lowest empty state another band's, and moved the d states' centre up by up to 0.4 eV and the anion's p down by up to 0.6 in the five where those were compared, while another choice of orbitals often changes a share by 10 to 60% of itself."}, "notes": ["Our DFT code projects the states on free atoms' orbitals, made orthogonal by Löwdin's method, and our own script averages over energy, so counts and shares are approximate.", "A shell's centre is the mean energy of the middle 80% of its filled states, over all its element's atoms, and its marks are the means around their 10% and 90% points. Its count includes its share of the bonds, so a formally empty shell has one too.", "What a shell has below the lowest energy that is counted, as in the 2s bands of N, O and F, is left out, so its count can be short.", "Energies are from the valence-band top, and states are counted down to −12 eV. A shell may have gaps between its marks, so its centre is a mean and needn't be a level. Weight in a distant band can pull a mark far out, and the centre too.", "The U lowers the filled states of the shell that it acts on and raises the empty ones, so these figures depend on its size.", "The shares of the highest filled and the lowest empty state are means over any states that are degenerate with them. Those within 0.3 eV can differ, since a flatter band nearby can outweigh that state.", "The rest of the states lies in shells that aren't named, such as most elements' outer s, or in no orbital, as between the atoms. Most metals' empty p shells aren't projected on, so their neighbours' counts and shares take in part of that weight.", "The remaining notes are on the crystal's structure and ground state.", "In our tests on oxides, the gap in r²SCAN with a U missed measured ones by 0.5 eV on average, and was about as often too wide as too narrow.", "r²SCAN+U can choose the wrong magnetic order, or give one to a crystal that really has none."], "caution": "The crystal's structure or ground state is in some doubt; see the notes after the results.", "structure": {"cell": {"a": 5.906, "b": 6.205, "c": 9.074}, "sites": [["Na", "4e", 0, 0.25, 0.6476], ["Mn", "4c", 0.25, 0.25, 0.25], ["Pd", "4a", 0, 0, 0], ["O", "8h", 0, 0.0447, 0.2216], ["O", "8i", 0.2173, 0.25, 0.0064]], "relaxed_in": "r²SCAN+U (U = 1.7 eV on Mn)", "starting_structure": "a calculated one from the Alexandria database"}, "values": {"filled_shells": {"Mn 3d": {"electrons_per_atom": 4.9, "centre_eV": -4.0, "lower_mark_eV": -6.2, "upper_mark_eV": -1.5}, "Pd 4d": {"electrons_per_atom": 7.9, "centre_eV": -4.34, "lower_mark_eV": -6.7, "upper_mark_eV": -1.5}, "O 2p": {"electrons_per_atom": 5.0, "centre_eV": -3.75, "lower_mark_eV": -6.3, "upper_mark_eV": -1.5}}, "shares_within_0.3_eV_of_the_valence_band_top_percent": {"O 2p": 59, "Mn 3d": 31, "Pd 4d": 7, "the rest": 4}, "shares_within_0.3_eV_of_the_conduction_band_bottom_percent": {"O 2p": 39, "Pd 4d": 38, "Mn 3d": 11, "the rest": 11}, "shares_of_the_highest_filled_state_percent": {"O 2p": 61, "Mn 3d": 27, "Pd 4d": 9, "the rest": 3}, "shares_of_the_lowest_empty_state_percent": {"Pd 4d": 47, "O 2p": 36, "the rest": 17}}, "ground_state": {"method": "r²SCAN+U", "program": "our DFT code", "energy_above_hull_meV_per_atom": 73, "magnetic_order": "antiferromagnetic"}, "notes_on_the_results": {"notes": ["The remaining notes are on the crystal's structure and ground state.", "The electrons with a U may settle in several states, and this is the lowest that a search found in this cell."]}, "run_times": {"this_property": ["Our DFT code, r²SCAN+U single point with density of states (14 atoms, 7×7×7 k-mesh, 12×12×12 k-mesh for the density of states, spin-polarised): 92 s on 16 vCPUs (AMD EPYC)."]}}